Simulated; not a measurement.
{"formula": "Sr3CoSb2O9", "space_group": "C2/m", "property": "relaxed structure and formation energy", "method": {"name": "r²SCAN+U (U = 2.3 eV on Co)", "program": "dft", "known_error": "On oxides and halides with a U in our tests, it missed measured formation enthalpies by 0.03 eV per atom and volumes by 1% on average. Its competing phases and elements may have used any of our builds. Put on one zero, their energies agreed within 0.13 meV per atom in nine of ten, but about one magnetic run in fifty ended in another state."}, "notes": ["A learned potential took the relaxation's first steps, and DFT finished it. No distortion of lower symmetry was looked for, except any that an order of spins or orbitals brings, so the crystal may be unstable against one.", "The values with spin–orbit coupling rest on a further run, with no atom moved and the spins started along c. All the others leave it out.", "The hull is built from a list of measured and predicted phases of these elements, in the same method. Most of those were relaxed by a learned potential and then loosely by DFT, which in a few left the potential's cell as it was.", "The energies of the metals with a U, and of O₂, F₂ and Cl₂, each have a shift that is fitted to measured formation enthalpies.", "A label such as Sr1 counts that element's sites, in the structure's order.", "The formation energy is relative to fcc Sr (ferromagnetic in r²SCAN, unlike the real metal; the moments lower that metal by about 8 meV per Sr atom), Co's fitted energy, rhombohedral Sb and O₂'s fitted energy.", "Its gap is called direct or indirect in the zone of the magnetic cell, which is twice as large as the crystal's primitive cell and folds its bands.", "In our tests on oxides, the gap in r²SCAN with a U missed measured ones by 0.5 eV on average, and was about as often too wide as too narrow.", "r²SCAN+U can choose the wrong magnetic order, or give one to a crystal that really has none.", "With a U, an order of the d orbitals can distort a crystal far more than it really does."], "caution": "Some of these results are doubtful; see the notes after them.", "structure": {"cell": {"a": 17.753, "b": 8.124, "c": 5.617, "beta": 108.32}, "sites": [["Sr", "4g", 0, 0.2325, 0], ["Sr", "8j", 0.1732, 0.2422, 0.6749], ["Co", "4i", 0.1668, 0, 0.1674], ["Sb", "2c", 0, 0, 0.5], ["Sb", "2d", 0, 0.5, 0.5], ["Sb", "4i", 0.3345, 0, 0.8332], ["O", "4h", 0, 0.2559, 0.5], ["O", "4i", 0.0668, 0, 0.8474], ["O", "4i", 0.0942, 0, 0.3942], ["O", "4i", 0.2415, 0, 0.9499], ["O", "4i", 0.2681, 0, 0.4824], ["O", "4i", 0.4022, 0, 0.2111], ["O", "4i", 0.4379, 0, 0.7392], ["O", "8j", 0.1606, 0.2611, 0.1577]], "relaxed_in": "r²SCAN+U (U = 2.3 eV on Co)", "before_relaxation": {"source": "a calculated one from the Materials Project", "space_group": "Immm", "cell": {"a": 5.698, "b": 8.183, "c": 17.13}, "sites": [["Sr", "4g", 0, 0.2308, 0], ["Sr", "8l", 0, 0.2576, 0.3264], ["Co", "4i", 0, 0, 0.1669], ["Sb", "2b", 0, 0.5, 0.5], ["Sb", "2c", 0.5, 0.5, 0], ["Sb", "4j", 0.5, 0, 0.3329], ["O", "4h", 0, 0.2454, 0.5], ["O", "8l", 0, 0.2619, 0.1617], ["O", "8m", 0.2471, 0, 0.4192], ["O", "8m", 0.2514, 0, 0.2524], ["O", "8m", 0.2551, 0, 0.0807]]}}, "values": {"formation_energy_eV_per_atom": -2.381, "energy_above_hull_meV_per_atom": 0, "band_gap_eV": 1.63, "gap_is_direct": true, "least_direct_gap_eV": 1.63, "density_g_per_cm3": 6.13, "volume_Å3_per_atom": 12.82, "magnetic_order": "antiferromagnetic", "kind_of_order_is_decided_in_this_method": true, "net_moment_μB_per_formula_unit": 0.0, "formation_energy_with_spin_orbit_eV_per_atom": -2.376, "band_gap_with_spin_orbit_eV": 1.64, "dimensions_of_bonding": 3, "is_polar": false, "nearest_neighbours_Å": {"Sb–O": 1.94, "Co–O": 2.07, "Sr–O": 2.52}, "neighbours": {"Sr1": "10 O at 2.52 to 2.99 Å [2 more O at 3.23 Å]", "Sr2": "11 O at 2.56 to 3.09 Å [1 more O at 3.29 Å]", "Co": "6 O at 2.07 to 2.12 Å [CoO₆ octahedron]", "Sb1, Sb2 and Sb3": "6 O at 1.94 to 2.08 Å [SbO₆ octahedron, angles 86 to 93°]", "O1": "2 Sb at 1.98 and 2.08 Å (180° apart) and 4 Sr (2 at 2.81 and 2 at 2.92 Å)", "O2, O3, O4 and O5": "1 Sb at 1.94 to 1.96 Å, 1 Co at 2.07 to 2.09 Å (Sb–O–Co 160 to 164°) and 4 Sr (2 at 2.52 to 2.63 and 2 at 2.99 to 3.09 Å)", "O6 and O7": "2 Sb at 1.97 to 2.08 Å (154 to 156° apart) and 2 Sr at 2.66 to 2.67 Å", "O8": "1 Sb at 1.94 Å, 1 Co at 2.12 Å (Sb–O–Co 175°) and 4 Sr at 2.72 to 2.85 Å"}, "shortest_distances_of_other_pairs_Å": {"Sr–Sb": 3.36, "Sr–Co": 3.39, "Sr–Sr": 3.78, "Sb–Sb": 3.95, "Co–Sb": 3.97}, "lowest_mixture_of_other_formulas": [{"formula": "Sr2Sb2O7", "space_group": "Imma", "share_of_atoms": 0.55, "formation_energy_eV_per_atom": -2.429, "structure_is_from": "the Materials Project"}, {"formula": "Sr6Sb2O11", "space_group": "P1", "share_of_atoms": 0.317, "formation_energy_eV_per_atom": -2.74, "structure_is_by_analogy": true}, {"formula": "CoO", "space_group": "P6_3mc", "share_of_atoms": 0.133, "formation_energy_eV_per_atom": -1.233, "structure_is_from": "the Materials Project"}], "energy_above_that_mixture_meV_per_atom": -13}, "notes_on_the_results": {"notes": ["The crystal's relaxation began in space group Immm with 30 atoms in the primitive cell, and didn't keep that symmetry.", "Through its 10 O, Sr1 shares faces with 5 Sr, 2 Co and 2 Sb, edges with 1 Sr and 4 Sb, and corners with 8 Sr. Through its 11 O, Sr2 shares faces with 6 Sr, 3 Co and 3 Sb, edges with 2 Sb, and corners with 10 Sr. Through its 6 O, Co shares faces with 8 Sr, and corners with 6 Sb. Through its 6 O, Sb1 shares faces with 8 Sr, and corners with 4 Co and 2 Sb (Sb–O–Sb 180°). Through its 6 O, Sb2 shares edges with 8 Sr, and corners with 6 Sb (Sb–O–Sb 154 to 180°). Through its 6 O, Sb3 shares faces with 4 Sr, edges with 4 Sr, and corners with 4 Co and 2 Sb (Sb–O–Sb 154 to 156°).", "The CoO in the mixture lies 4 meV per atom below its usual form, which is in space group Fm-3m (COD 1533087).", "Another structure of this formula, one from Alexandria in space group Immm, lies 16 meV per atom above the crystal.", "Occupations of the d shells' natural orbitals, out of 1 for each spin, with U = 2.3 eV on Co: Co, majority 1.00 × 3, 0.99 × 2 and minority 0.99 × 2, 0.12, 0.10, 0.05.", "The electrons with a U may settle in several states, and this is the lowest that a search found in this cell. The orbitals with a U have less symmetry than the starting structure, and the atoms were free to follow."]}, "run_times": {"relaxation_and_ground_state": ["The learned potential PET-OMat, first guess at the structure, which DFT may not use (30 atoms): 17 s on 4 vCPUs (AMD EPYC).", "r²SCAN+U single point, 11 runs (30 atoms): from 15 s (16 k-points, light settings) to 58 s (24 k-points, spin-polarised) on 4 vCPUs (AMD EPYC), summing to 6.3 min.", "r²SCAN+U single point, 27 runs (spin-polarised): from 13 s (30 atoms, 30 k-points, light settings) to 43 s (60 atoms, 16 k-points, light settings) on 16 vCPUs (AMD EPYC), summing to 10 min.", "r²SCAN+U search for the lowest filling of the orbitals, 3 runs (30 atoms, 9 k-points, spin-polarised, light settings): 4.7 to 13 min each on 4 vCPUs (AMD EPYC), summing to 28 min.", "r²SCAN+U search for the lowest filling of the orbitals (60 atoms, 6 k-points, spin-polarised, light settings): 69 s on 16 vCPUs (Intel Xeon).", "r²SCAN+U relaxation, 12 runs (spin-polarised): from 19 s (30 atoms, 24 k-points, 2 steps) to 5.7 min (60 atoms, 64 k-points, 4 steps) on 16 vCPUs (AMD EPYC), summing to 22 min.", "r²SCAN+U single point with band energies, 3 runs (60 atoms, spin-polarised): from 44 s (12 k-points, bands at 11 k-points) to 2.7 min (64 k-points, bands at 50 k-points) on 16 vCPUs (AMD EPYC), summing to 4.8 min.", "r²SCAN+U+SOC single point with band energies (60 atoms, 12 k-points, bands at 11 k-points): 2.9 min on 16 vCPUs (AMD EPYC).", "Together these used 13 vCPU-hours."]}}